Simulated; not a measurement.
{"formula": "C10H16Cl3N5Os", "space_group": "C2/c", "property": "band gap", "method": {"name": "HSE06, without phonons or spin–orbit coupling, but for the values that name the coupling", "program": "dft", "known_error": ""}, "notes": ["If this gap lies between the filled and the empty d levels of Os, excitations within that shell can absorb light far below it.", "HSE06's band edges were sought on its k-mesh, at points where the ground state's bands lie at or near their edges, and where its own levels pointed to a narrower gap. So a place that symmetry doesn't fix is usually taken from those bands, and is only rough.", "The change that spin–orbit coupling makes to the gap is from HSE06 made self-consistent with it.", "Coordinates of k are in the reciprocal axes of the conventional cell."], "values": {"band_gap_eV": 3.26, "gap_type": "indirect", "valence_top_at": "near k = (0.42, 0.17, 0.25)", "conduction_bottom_at": "zone-boundary point k = (0, 1, 0)", "least_direct_gap_eV": 3.29, "least_direct_gap_at": "near k = (0.33, 0.33, 0.17)", "band_gap_with_spin_orbit_eV": 3.19, "gap_type_with_spin_orbit": "direct, or nearly so", "least_direct_gap_with_spin_orbit_eV": 3.19}, "structure": {"cell": {"a": 10.058, "b": 14.568, "c": 10.033, "beta": 91.77}, "sites": [["Os", "4e", 0, 0.158, 0.25], ["C", "8f", 0.118, 0.3447, 0.5489], ["C", "8f", 0.1372, 0.4798, 0.3799], ["C", "8f", 0.1848, 0.2322, 0.7382], ["C", "8f", 0.1827, 0.4165, 0.4874], ["C", "8f", 0.2066, 0.3096, 0.6461], ["N", "4e", 0, 0.2704, 0.25], ["N", "8f", 0.1792, 0.1423, 0.3569], ["N", "8f", 0.1953, 0.0789, 0.4549], ["H", "8f", 0.0194, 0.3192, 0.5251], ["H", "8f", 0.0339, 0.4648, 0.353], ["H", "8f", 0.1048, 0.1887, 0.699], ["H", "8f", 0.1228, 0.0319, 0.4702], ["H", "8f", 0.1454, 0.4487, 0.9114], ["H", "8f", 0.1585, 0.2567, 0.8368], ["H", "8f", 0.1979, 0.4726, 0.2918], ["H", "8f", 0.2259, 0.3096, 0.2476], ["Cl", "4e", 0, 0.9841, 0.25], ["Cl", "8f", 0.1089, 0.1407, 0.0458]], "relaxed_in": "r²SCAN+rVV10", "starting_structure": "a measured one from the Crystallography Open Database"}, "ground_state": {"method": "r²SCAN+rVV10", "program": "dft", "energy_above_hull_meV_per_atom": 255, "band_gap_eV": 2.09, "band_gap_with_spin_orbit_eV": 2.02, "magnetic_order": "none"}, "run_times": {"this_property": ["HSE06 single point with band energies, 2 runs (70 atoms): 19 s (8 k-points, bands at 2 k-points) and 43 s (18 k-points, bands at 6 k-points) on 32 vCPUs.", "HSE06+SOC single point with band energies (70 atoms, 8 k-points, bands at 2 k-points): 2.2 min on 32 vCPUs (AMD EPYC).", "Together these used 1.7 vCPU-hours."]}}